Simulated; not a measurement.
{"formula": "Ta3S5", "space_group": "P1", "property": "electric field gradients and quadrupole couplings", "method": {"name": "r²SCAN", "program": "dft", "known_error": "In our tests on 74 crystals, 83 quadrupole couplings of various elements lay typically 10% from the measured ones, and within 25% four times in five, though small ones can be far off."}, "notes": ["The gradients are for atoms at rest. Vzz is the tensor's principal value of largest size. A coupling is the size of eQVzz/h, for the isotope's tabulated quadrupole moment Q (Stone, IAEA, INDC(NDS)-0833, 2021). A site's number counts its element's sites in the structure's order.", "Spin–orbit coupling is left out, which can move the gradients at and beside Ta. In our tests it moved some heavy elements' by next to nothing, and Bi's in Bi₂Se₃ by over half."], "caution": "Some of these results are doubtful; see the notes after them.", "structure": {"cell": {"a": 7.875, "b": 8.832, "c": 9.192, "alpha": 93.97, "beta": 95.14, "gamma": 113.4}, "sites": [["Ta", "1a", 0, 0, 0], ["Ta", "1a", 0.0306, 0.8968, 0.5038], ["Ta", "1a", 0.1412, 0.3086, 0.6042], ["Ta", "1a", 0.233, 0.7051, 0.703], ["Ta", "1a", 0.3391, 0.1039, 0.8016], ["Ta", "1a", 0.4346, 0.5026, 0.8957], ["Ta", "1a", 0.544, 0.908, 0.0031], ["Ta", "1a", 0.5924, 0.3949, 0.5974], ["Ta", "1a", 0.6381, 0.303, 0.1068], ["Ta", "1a", 0.7394, 0.7068, 0.2016], ["Ta", "1a", 0.8385, 0.1032, 0.3004], ["Ta", "1a", 0.9357, 0.5042, 0.4033], ["S", "1a", 0.0038, 0.0539, 0.7336], ["S", "1a", 0.0452, 0.9534, 0.249], ["S", "1a", 0.1065, 0.4529, 0.8319], ["S", "1a", 0.1321, 0.3565, 0.3424], ["S", "1a", 0.2078, 0.8539, 0.9343], ["S", "1a", 0.2295, 0.7528, 0.4433], ["S", "1a", 0.3038, 0.2536, 0.0315], ["S", "1a", 0.3251, 0.1427, 0.5354], ["S", "1a", 0.4119, 0.6562, 0.1267], ["S", "1a", 0.431, 0.5672, 0.6347], ["S", "1a", 0.5085, 0.0504, 0.2313], ["S", "1a", 0.5318, 0.9544, 0.7408], ["S", "1a", 0.6016, 0.4526, 0.3321], ["S", "1a", 0.6411, 0.354, 0.8483], ["S", "1a", 0.704, 0.8527, 0.4275], ["S", "1a", 0.7321, 0.7473, 0.9325], ["S", "1a", 0.8046, 0.2512, 0.5308], ["S", "1a", 0.8382, 0.1702, 0.0401], ["S", "1a", 0.8986, 0.6492, 0.6347], ["S", "1a", 0.933, 0.5556, 0.1444]], "relaxed_in": "r²SCAN", "starting_structure": "a guess, made by putting other elements into another crystal's structure, and relaxing or resizing it with learned potentials"}, "values": {"sites": {"Ta1": {"Vzz_1e21_V_per_m2": 1.79, "asymmetry": 0.31, "isotope": "181Ta", "quadrupole_coupling_size_MHz": 137, "highest_NQR_line_MHz": 29.1}, "Ta2": {"Vzz_1e21_V_per_m2": -15.2, "asymmetry": 0.18, "isotope": "181Ta", "quadrupole_coupling_size_MHz": 1168, "highest_NQR_line_MHz": 250}, "Ta3": {"Vzz_1e21_V_per_m2": -13.8, "asymmetry": 0.5, "isotope": "181Ta", "quadrupole_coupling_size_MHz": 1055, "highest_NQR_line_MHz": 220}, "Ta4": {"Vzz_1e21_V_per_m2": -16.4, "asymmetry": 0.46, "isotope": "181Ta", "quadrupole_coupling_size_MHz": 1257, "highest_NQR_line_MHz": 263}, "Ta5": {"Vzz_1e21_V_per_m2": -10.8, "asymmetry": 0.1, "isotope": "181Ta", "quadrupole_coupling_size_MHz": 831, "highest_NQR_line_MHz": 178}, "Ta6": {"Vzz_1e21_V_per_m2": -7.61, "asymmetry": 0.89, "isotope": "181Ta", "quadrupole_coupling_size_MHz": 583, "highest_NQR_line_MHz": 114}, "Ta7": {"Vzz_1e21_V_per_m2": -18.0, "asymmetry": 0.6, "isotope": "181Ta", "quadrupole_coupling_size_MHz": 1378, "highest_NQR_line_MHz": 284}, "Ta8": {"Vzz_1e21_V_per_m2": 0.79, "asymmetry": 0.54, "isotope": "181Ta", "quadrupole_coupling_size_MHz": 60.9, "highest_NQR_line_MHz": 12.7}, "Ta9": {"Vzz_1e21_V_per_m2": -14.6, "asymmetry": 0.13, "isotope": "181Ta", "quadrupole_coupling_size_MHz": 1120, "highest_NQR_line_MHz": 240}, "Ta10": {"Vzz_1e21_V_per_m2": -20.5, "asymmetry": 0.66, "isotope": "181Ta", "quadrupole_coupling_size_MHz": 1569, "highest_NQR_line_MHz": 321}, "Ta11": {"Vzz_1e21_V_per_m2": -17.4, "asymmetry": 0.57, "isotope": "181Ta", "quadrupole_coupling_size_MHz": 1337, "highest_NQR_line_MHz": 277}, "Ta12": {"Vzz_1e21_V_per_m2": -12.3, "asymmetry": 0.21, "isotope": "181Ta", "quadrupole_coupling_size_MHz": 943, "highest_NQR_line_MHz": 201}, "S1": {"Vzz_1e21_V_per_m2": 3.07, "asymmetry": 0.37, "Vzz_axis": "at 52° to its shortest bond (to Ta)", "isotope": "33S", "quadrupole_coupling_size_MHz": 5.15, "highest_NQR_line_MHz": 2.63}, "S2": {"Vzz_1e21_V_per_m2": 0.88, "asymmetry": 0.9, "Vzz_axis": "at 81° to its shortest bond (to Ta)", "isotope": "33S", "quadrupole_coupling_size_MHz": 1.48, "highest_NQR_line_MHz": 0.836}, "S3": {"Vzz_1e21_V_per_m2": -3.03, "asymmetry": 0.13, "Vzz_axis": "at 55° to its shortest bond (to Ta)", "isotope": "33S", "quadrupole_coupling_size_MHz": 5.08, "highest_NQR_line_MHz": 2.55}, "S4": {"Vzz_1e21_V_per_m2": -3.59, "asymmetry": 0.29, "Vzz_axis": "at 53° to its shortest bond (to Ta)", "isotope": "33S", "quadrupole_coupling_size_MHz": 6.02, "highest_NQR_line_MHz": 3.05}, "S5": {"Vzz_1e21_V_per_m2": 3.35, "asymmetry": 0.08, "Vzz_axis": "at 58° to its shortest bond (to Ta)", "isotope": "33S", "quadrupole_coupling_size_MHz": 5.61, "highest_NQR_line_MHz": 2.81}, "S6": {"Vzz_1e21_V_per_m2": -3.34, "asymmetry": 0.65, "Vzz_axis": "at 44° to its shortest bond (to Ta)", "isotope": "33S", "quadrupole_coupling_size_MHz": 5.61, "highest_NQR_line_MHz": 3.0}, "S7": {"Vzz_1e21_V_per_m2": 3.03, "asymmetry": 0.42, "Vzz_axis": "at 52° to its shortest bond (to Ta)", "isotope": "33S", "quadrupole_coupling_size_MHz": 5.09, "highest_NQR_line_MHz": 2.62}, "S8": {"Vzz_1e21_V_per_m2": 1.14, "asymmetry": 0.47, "Vzz_axis": "at 87° to its shortest bond (to Ta)", "isotope": "33S", "quadrupole_coupling_size_MHz": 1.91, "highest_NQR_line_MHz": 0.991}, "S9": {"Vzz_1e21_V_per_m2": -3.72, "asymmetry": 0.46, "Vzz_axis": "at 47° to its shortest bond (to Ta)", "isotope": "33S", "quadrupole_coupling_size_MHz": 6.25, "highest_NQR_line_MHz": 3.23}, "S10": {"Vzz_1e21_V_per_m2": 1.23, "asymmetry": 0.8, "Vzz_axis": "at 87° to its shortest bond (to Ta)", "isotope": "33S", "quadrupole_coupling_size_MHz": 2.06, "highest_NQR_line_MHz": 1.13}, "S11": {"Vzz_1e21_V_per_m2": -2.68, "asymmetry": 0.14, "Vzz_axis": "at 49° to its shortest bond (to Ta)", "isotope": "33S", "quadrupole_coupling_size_MHz": 4.5, "highest_NQR_line_MHz": 2.26}, "S12": {"Vzz_1e21_V_per_m2": -3.56, "asymmetry": 0.16, "Vzz_axis": "at 50° to its shortest bond (to Ta)", "isotope": "33S", "quadrupole_coupling_size_MHz": 5.97, "highest_NQR_line_MHz": 3.0}, "S13": {"Vzz_1e21_V_per_m2": 3.43, "asymmetry": 0.23, "Vzz_axis": "at 50° to its shortest bond (to Ta)", "isotope": "33S", "quadrupole_coupling_size_MHz": 5.75, "highest_NQR_line_MHz": 2.9}, "S14": {"Vzz_1e21_V_per_m2": -0.94, "asymmetry": 0.99, "isotope": "33S", "quadrupole_coupling_size_MHz": 1.58, "highest_NQR_line_MHz": 0.912}, "S15": {"Vzz_1e21_V_per_m2": -3.1, "asymmetry": 0.2, "Vzz_axis": "at 50° to its shortest bond (to Ta)", "isotope": "33S", "quadrupole_coupling_size_MHz": 5.2, "highest_NQR_line_MHz": 2.62}, "S16": {"Vzz_1e21_V_per_m2": -0.81, "asymmetry": 0.89, "Vzz_axis": "at 81° to its shortest bond (to Ta)", "isotope": "33S", "quadrupole_coupling_size_MHz": 1.36, "highest_NQR_line_MHz": 0.761}, "S17": {"Vzz_1e21_V_per_m2": 3.87, "asymmetry": 0.41, "Vzz_axis": "towards a neighbouring Ta", "isotope": "33S", "quadrupole_coupling_size_MHz": 6.49, "highest_NQR_line_MHz": 3.33}, "S18": {"Vzz_1e21_V_per_m2": 1.01, "asymmetry": 0.26, "Vzz_axis": "at 87° to its shortest bond (to Ta)", "isotope": "33S", "quadrupole_coupling_size_MHz": 1.7, "highest_NQR_line_MHz": 0.86}, "S19": {"Vzz_1e21_V_per_m2": 3.57, "asymmetry": 0.13, "Vzz_axis": "at 52° to its shortest bond (to Ta)", "isotope": "33S", "quadrupole_coupling_size_MHz": 6.0, "highest_NQR_line_MHz": 3.01}, "S20": {"Vzz_1e21_V_per_m2": -3.56, "asymmetry": 0.49, "Vzz_axis": "at 49° to its shortest bond (to Ta)", "isotope": "33S", "quadrupole_coupling_size_MHz": 5.97, "highest_NQR_line_MHz": 3.1}}}, "ground_state": {"method": "r²SCAN", "program": "dft", "energy_above_hull_meV_per_atom": 0, "magnetic_order": "none"}, "notes_on_the_results": {"notes": ["By Löwdin's projections, S17's p orbital along the axis of Vzz holds 1.46 electrons, and the two across it 1.52 each on average; S4's p orbital along the axis of Vzz holds 1.58 electrons, and the two across it 1.47 each on average; S9's p orbital along the axis of Vzz holds 1.56 electrons, and the two across it 1.44 each on average. These counts move charge from anions to cations, so they compare only between sites with like neighbours, and to about 0.03 electron. In our tests an imbalance of under 0.2 electron followed the gradient poorly.", "At Ta1, Ta2, Ta3, Ta4, Ta5, Ta6, Ta7, Ta8, Ta9, Ta10, Ta11 and Ta12, a coarser mesh of k-points may change the gradient by up to a quarter, or by 0.04 × 10²¹ V/m² where it is small.", "Where the asymmetry is near 1, Vzz's sign and axis say little.", "The remaining notes are on the crystal's structure and ground state.", "The ground state's bands, in r²SCAN, touch or overlap only slightly, and that functional can close a real gap."]}, "run_times": {"this_property": ["r²SCAN single point with electric field gradients, 2 runs (32 atoms): 78 s (120 k-points) and 1.7 min (180 k-points) on 16 vCPUs (AMD EPYC).", "r²SCAN single point (32 atoms, 180 k-points): 2.3 min on 16 vCPUs (AMD EPYC).", "Together these used 85 vCPU-minutes."]}}